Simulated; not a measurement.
{"material": "I4/mcm W₅Si₃(101) on P6/mmm TaB₂(0001)", "family": "joints between two conductors", "design": {"substrate": "TaB2", "film": "W5Si3", "fit": 1}, "method": "One abrupt interface between two stoichiometric slabs in vacuum, at 0 K, with the film strained to the substrate. Indices are on the axes of each space group's standard setting. Each crystal was relaxed beforehand in r²SCAN+rVV10 in VASP. The learned potential PET-MAD ranked its faces and endings, and with D3 chose the arrangement, and but for magnetic metals and some other magnets set the film's thinning and inner displacements and each slab's far face, which DFT holds as they are. r²SCAN+rVV10 in our DFT code (PAW, 480 eV, dipole correction) relaxed up to 6 Å on each side of the interface, and the same atoms of each slab alone, for up to three pairs of endings. The values are those of the pair with the highest work of separation less the cost of its two cuts, which is the potential's less what the bare slabs gain in DFT.", "check_against_measurements": {"summary": "The works were compared with published values for 30 pairs. The 6 pairs of solid elements, whose values rest on estimated surface energies, were 0.27 J/m² off (root mean square), but the 24 of a metal on a carbide, nitride or boride, mostly measured as liquid drops and then raised by 28% (the median by which the solid metals' calculated surface energies exceed their liquids' measured surface tensions), were 1.3 J/m² too high on average, and their differences hardly beat predicting none (1.15 against 1.26 J/m²). The work functions of 41 faces, nearly all of elements, were 0.31 eV off, and 0.11 eV too low on average. Works between other compounds, and the distance, are unchecked. About a fifth of the library was added after this comparison: most of its magnets, ordered alloys and semimetals, every crystal of over 24 atoms, and those with Pr, Nd or a noble gas.", "properties": {"work of separation": {"bar": "missed, with an error in a change of 1.18 J/m², against a bar of 0.45 and 1.44 for predicting no change", "least_change_taken_as_resolved": "1.45 J/m²"}, "contact potential": {"bar": "missed, with an error in a change of 0.41 eV, against a bar of 0.30 and 0.82 for predicting no change", "least_change_taken_as_resolved": "0.45 eV"}}}, "warnings": ["Nothing tests how far the two crystals would react in time, or whether this interface could be grown. Other faces, endings or oxygen contents can give very different values."], "substrate": {"formula": "TaB2", "space_group": "P6/mmm", "lattice_lengths_A": [3.082, 3.082, 3.31], "face": "(0001)", "cells_in_the_ending": 1, "outer_planes_before_relaxing": "Ta, B₂ at 1.7 Å", "on_the_relaxed_bare_face": "each element's outermost atom lies at a depth of 0.0 Å for Ta and 1.5 Å for B", "bare_work_function_eV": 4.9}, "film": {"formula": "W5Si3", "space_group": "I4/mcm", "lattice_lengths_A": [9.595, 9.595, 4.925], "face": "(101)", "cells_in_the_ending": 1, "outer_planes_before_relaxing": "W, WSi at 0.5 Å, W₂Si at 0.8 Å, Si at 1.1 Å", "on_the_relaxed_bare_face": "each element's outermost atom lies at a depth of 0.0 Å for W and 0.1 Å for Si", "note": "The lattice lengths are the unstrained crystal's, and the bare levels the strained film's.", "bare_work_function_eV": 4.82}, "fit": "2 cells of W₅Si₃(101) on 12 of TaB₂(0001), with [010] along [1-210], in 98.7 Å² and 240 atoms; the film is strained by −1.0% and −3.6% in the plane and +2.4% along its normal", "values": {"work_of_separation_J_per_m2": 5.01, "shortest_distance_across_A": 2.49, "contact_potential_eV": -0.07}, "standard_errors": {"work_of_separation_J_per_m2": 0.07, "contact_potential_eV": 0.07, "shortest_distance_across_A": 0.01}, "definitions": {"work_of_separation_J_per_m2": "The energy to part the interface into two relaxed slabs, with the film still strained.", "shortest_distance_across_A": "The shortest distance between an atom of the substrate and one of the film.", "contact_potential_eV": "The film's work function less the substrate's, on the bare faces that join.", "standard_errors": "Rough allowances for tied endings, a field in a slab, charge in r²SCAN's bands or a semimetal's gap on the k-mesh. They aren't statistical, and leave out the method's own error."}, "search": ["the learned potential PET-MAD, with D3's dispersion, relaxed 48 placings of 6 pairs of endings, and has a work of separation of 5.06 J/m² for this one", "TaB₂ ends, before relaxing and in one cell of its face, in Ta, B₂ at 1.7 Å", "W₅Si₃ ends, before relaxing and in one cell of its face, in W, WSi at 0.5 Å, W₂Si at 0.8 Å, Si at 1.1 Å"], "other_endings": ["in the same DFT with W₅Si₃ ending in WSi, W₂Si at 0.4 Å, Si at 0.7 Å, W at 1.1 Å, which ranks 0.14 J/m² behind: contact potential −0.22 eV and work of separation 5.15 J/m², with a bare work function of 4.68 eV for W₅Si₃ and Si–Ta nearest across (its joined cell's furthest atom, of Si, moved 0.46 Å)", "in the same DFT with W₅Si₃ ending in W, W at 0.7 Å, WSi at 1.2 Å, W₂Si at 1.5 Å, which ranks 0.50 J/m² behind: contact potential −0.50 eV and work of separation 4.82 J/m², with a bare work function of 4.39 eV for W₅Si₃ and Si–Ta nearest across (its joined cell's furthest atom, of Si, moved 0.84 Å)", "another pair of endings ties with the first, in this ranking or in the potential's alone, so its values could have come first"], "bonding": "shortest distance across 2.49 Å (W–Ta, the film's atom first); contacts within 1.17 times their covalent radii and 0.7 Å of both atoms' shortest: W–Ta 22.3 per nm² at 2.49–3.48 Å, Si–Ta 13.2 per nm² at 2.55–3.14 Å", "structure": {"cell_A": [[-4.623, -8.007, 0.0], [9.246, -5.338, 0.0], [0.0, 0.0, 40.32]], "symbols": "B B Ta B B Ta B B Ta B B Ta B B Ta B B Ta B B Ta B B Ta B B Ta B B Ta B B Ta B B Ta B B Ta B B Ta B B Ta B B Ta B B Ta B B Ta B B Ta B B Ta B B Ta B B Ta B B Ta B B Ta B B Ta B B Ta B B Ta B B Ta B B Ta B B Ta B B Ta B B Ta B B Ta B B Ta B B Ta B B Ta B B Ta B B Ta B B Ta B B Ta B B Ta B B Ta B B Ta B B Ta B B Ta B B Ta B B Ta B B Ta W Si W W Si W Si W W Si W W Si W Si W W Si W W Si W Si W W Si W W Si W Si W W Si W W Si W Si W W Si W W Si W Si W W Si W W Si W Si W W Si W W Si W Si W W Si W W Si W Si W W Si W W Si W Si W W Si W W Si W Si W W Si W W Si W Si W", "substrate_atoms": 144, "positions_from_the_learned_potential_A": [[-1.54, -6.23, 7.43], [0.0, -7.12, 7.43], [-1.54, -8.01, 9.06], [-1.54, -6.23, 10.7], [-0.0, -7.12, 10.7], [-1.54, -8.01, 12.34], [-1.54, -6.23, 13.99], [-0.0, -7.12, 13.99], [-1.54, -8.01, 15.66], [-1.54, -6.22, 17.27], [0.0, -7.11, 17.3], [-1.54, -7.96, 18.91], [6.17, -8.9, 7.43], [-1.54, -4.45, 7.43], [-3.08, -5.34, 9.06], [6.16, -8.9, 10.7], [-1.54, -4.45, 10.7], [6.16, -10.68, 12.34], [6.16, -8.9, 13.99], [-1.54, -4.45, 13.99], [-3.09, -5.36, 15.64], [6.15, -8.91, 17.26], [-1.55, -4.44, 17.23], [-3.07, -5.38, 18.83], [3.08, -8.9, 7.43], [4.62, -9.79, 7.43], [3.08, -10.68, 9.06], [3.08, -8.9, 10.7], [4.62, -9.79, 10.7], [3.08, -10.68, 12.34], [3.08, -8.9, 13.99], [4.62, -9.79, 13.99], [3.08, -10.68, 15.65], [3.06, -8.9, 17.29], [4.62, -9.81, 17.26], [3.09, -10.7, 18.77], [1.54, -6.23, 7.43], [3.08, -7.12, 7.43], [1.54, -8.01, 9.06], [1.54, -6.23, 10.7], [3.08, -7.12, 10.7], [1.54, -8.01, 12.34], [1.54, -6.23, 13.99], [3.08, -7.12, 13.99], [1.53, -8.01, 15.65], [1.55, -6.23, 17.27], [3.07, -7.13, 17.3], [1.52, -7.97, 18.95], [0.0, -3.56, 7.43], [1.54, -4.45, 7.43], [0.0, -5.34, 9.06], [-0.0, -3.56, 10.7], [1.54, -4.45, 10.7], [-0.0, -5.34, 12.34], [-0.0, -3.56, 13.99], [1.54, -4.45, 13.99], [0.01, -5.34, 15.63], [0.01, -3.51, 17.22], [1.58, -4.42, 17.22], [0.05, -5.23, 18.7], [7.71, -6.23, 7.43], [0.0, -1.78, 7.43], [-1.54, -2.67, 9.06], [7.7, -6.23, 10.7], [-0.0, -1.78, 10.7], [7.7, -8.01, 12.34], [7.7, -6.23, 13.99], [-0.0, -1.78, 13.99], [7.7, -7.99, 15.63], [7.72, -6.24, 17.3], [0.01, -1.74, 17.32], [7.66, -8.04, 18.81], [4.63, -6.23, 7.43], [6.17, -7.12, 7.43], [4.62, -8.01, 9.06], [4.62, -6.23, 10.7], [6.16, -7.12, 10.7], [4.62, -8.01, 12.34], [4.62, -6.23, 13.99], [6.16, -7.12, 13.99], [4.61, -8.02, 15.63], [4.6, -6.25, 17.27], [6.16, -7.14, 17.24], [4.62, -8.03, 18.83], [3.08, -3.56, 7.43], [4.62, -4.45, 7.43], [3.08, -5.34, 9.06], [3.08, -3.56, 10.7], [4.62, -4.45, 10.7], [3.08, -5.34, 12.34], [3.08, -3.56, 13.99], [4.62, -4.45, 13.99], [3.09, -5.34, 15.64], [3.11, -3.54, 17.31], [4.61, -4.44, 17.29], [3.07, -5.33, 18.85], [1.54, -0.89, 7.43], [3.08, -1.78, 7.43], [1.54, -2.67, 9.06], [1.54, -0.89, 10.7], [3.08, -1.78, 10.7], [1.54, -2.67, 12.34], [1.54, -0.89, 13.99], [-1.54, -9.79, 13.99], [1.56, -2.64, 15.65], [-3.09, -8.88, 17.32], [-1.52, -9.77, 17.35], [1.53, -2.68, 18.82], [4.63, -11.57, 7.43], [-3.08, -7.12, 7.43], [0.0, -0.0, 9.06], [4.62, -11.57, 10.7], [-3.08, -7.12, 10.7], [0.0, 0.0, 12.34], [4.62, -11.57, 13.99], [-3.08, -7.12, 13.99], [0.0, -0.01, 15.62], [4.63, -11.61, 17.3], [-3.1, -7.14, 17.32], [9.22, -5.34, 19.1], [6.17, -3.56, 7.43], [7.71, -4.45, 7.43], [6.16, -5.34, 9.06], [6.16, -3.56, 10.7], [7.7, -4.45, 10.7], [6.16, -5.34, 12.34], [6.16, -3.56, 13.99], [3.08, -12.46, 13.99], [6.16, -5.34, 15.65], [6.15, -3.57, 17.28], [7.72, -4.48, 17.29], [6.13, -5.39, 18.77], [0.0, -8.9, 7.43], [1.54, -9.79, 7.43], [4.62, -2.67, 9.06], [-0.0, -8.9, 10.7], [1.54, -9.79, 10.7], [4.62, -2.67, 12.34], [-0.0, -8.9, 13.99], [1.54, -9.79, 13.99], [-0.0, -10.67, 15.65], [0.0, -8.89, 17.33], [1.52, -9.77, 17.32], [0.08, -10.68, 18.99], [-0.51, -0.94, 32.89], [4.46, -4.26, 32.74], [-0.73, -3.71, 32.44], [2.05, -4.95, 32.55], [6.55, -7.45, 32.81], [4.19, -6.77, 32.12], [3.78, -9.2, 32.77], [6.64, -5.04, 31.73], [5.71, -9.19, 31.08], [4.32, -13.13, 30.51], [-1.07, -2.08, 30.41], [1.13, -4.07, 30.37], [5.75, -6.83, 30.21], [3.97, -4.97, 30.09], [-1.37, -4.48, 29.91], [3.66, -7.99, 29.43], [6.85, -5.03, 28.84], [4.97, -9.89, 28.46], [6.55, -8.06, 28.14], [0.16, -3.57, 28.06], [4.79, -6.24, 28.02], [2.33, -5.61, 27.92], [8.47, -6.57, 27.66], [4.76, -3.85, 27.27], [3.83, -8.07, 26.58], [2.43, -12.02, 26.19], [6.27, -6.32, 25.93], [-0.81, -3.01, 25.78], [3.82, -5.66, 25.82], [4.36, -10.54, 25.71], [5.96, -8.72, 25.4], [8.67, -5.54, 25.05], [4.95, -3.94, 24.35], [3.02, -8.75, 23.94], [4.64, -6.92, 23.75], [7.46, -7.9, 23.45], [2.89, -5.12, 23.57], [2.74, -11.17, 23.47], [6.62, -5.53, 23.32], [5.17, -9.43, 22.88], [8.91, -5.57, 22.16], [-2.22, -4.13, 21.09], [4.25, -5.15, 21.34], [6.48, -6.99, 21.17], [1.85, -4.47, 21.04], [-0.03, -2.83, 21.22], [4.07, -7.66, 21.3], [6.84, -4.29, 21.02], [1.8, -7.62, 32.89], [-2.48, -5.59, 32.74], [1.58, -10.38, 32.44], [4.37, -11.62, 32.55], [-0.39, -8.79, 32.81], [-2.75, -8.11, 32.12], [1.47, -2.53, 32.77], [-0.3, -6.37, 31.73], [3.4, -2.52, 31.08], [2.01, -6.45, 30.51], [1.24, -8.75, 30.41], [3.44, -10.75, 30.37], [-1.19, -8.16, 30.21], [-2.97, -6.3, 30.09], [0.94, -11.16, 29.91], [1.35, -1.32, 29.43], [-0.08, -6.36, 28.84], [2.65, -3.22, 28.46], [-0.38, -9.39, 28.14], [2.47, -10.24, 28.06], [-2.15, -7.57, 28.02], [4.64, -12.28, 27.92], [1.54, -7.91, 27.66], [-2.17, -5.18, 27.27], [1.51, -1.4, 26.58], [0.12, -5.35, 26.19], [-0.66, -7.66, 25.96], [1.52, -9.69, 25.82], [-3.11, -7.01, 25.82], [2.05, -3.86, 25.7], [-0.98, -10.06, 25.42], [1.76, -6.87, 25.06], [-1.98, -5.28, 24.36], [0.64, -2.08, 23.89], [-2.32, -8.31, 23.76], [0.55, -9.14, 23.58], [5.17, -11.8, 23.63], [0.46, -4.51, 23.52], [-0.35, -6.86, 23.38], [2.78, -2.77, 22.88], [1.9, -6.91, 22.18], [0.37, -10.85, 21.76], [-2.7, -6.65, 21.53], [-0.4, -8.54, 21.28], [4.39, -11.05, 20.97], [2.4, -9.46, 21.2], [1.79, -1.12, 21.01], [-0.31, -5.84, 21.11]], "relaxed_positions_A": [[-1.54, -6.23, 7.43], [0.0, -7.12, 7.43], [-1.54, -8.01, 9.06], [-1.54, -6.23, 10.7], [-0.0, -7.12, 10.7], [-1.54, -8.01, 12.34], [-1.54, -6.23, 13.99], [0.0, -7.12, 13.99], [-1.54, -8.01, 15.66], [-1.55, -6.23, 17.29], [0.0, -7.12, 17.32], [-1.56, -7.97, 18.96], [6.17, -8.9, 7.43], [-1.54, -4.45, 7.43], [-3.08, -5.34, 9.06], [6.16, -8.9, 10.7], [-1.54, -4.45, 10.7], [6.16, -10.68, 12.34], [6.16, -8.9, 13.99], [-1.54, -4.45, 13.99], [-3.1, -5.35, 15.64], [6.14, -8.91, 17.3], [-1.56, -4.44, 17.25], [-3.07, -5.39, 18.87], [3.08, -8.9, 7.43], [4.62, -9.79, 7.43], [3.08, -10.68, 9.06], [3.08, -8.9, 10.7], [4.62, -9.79, 10.7], [3.08, -10.68, 12.34], [3.08, -8.9, 13.99], [4.62, -9.79, 13.99], [3.07, -10.69, 15.66], [3.06, -8.89, 17.33], [4.62, -9.81, 17.3], [3.1, -10.7, 18.83], [1.54, -6.23, 7.43], [3.08, -7.12, 7.43], [1.54, -8.01, 9.06], [1.54, -6.23, 10.7], [3.08, -7.12, 10.7], [1.54, -8.01, 12.34], [1.54, -6.23, 13.99], [3.08, -7.12, 13.99], [1.54, -8.01, 15.67], [1.55, -6.22, 17.29], [3.07, -7.13, 17.33], [1.5, -7.98, 18.98], [0.0, -3.56, 7.43], [1.54, -4.45, 7.43], [0.0, -5.34, 9.06], [-0.0, -3.56, 10.7], [1.54, -4.45, 10.7], [0.0, -5.34, 12.34], [0.0, -3.56, 13.99], [1.54, -4.45, 13.99], [-0.0, -5.33, 15.59], [0.01, -3.51, 17.24], [1.58, -4.42, 17.24], [0.04, -5.24, 18.71], [7.71, -6.23, 7.43], [0.0, -1.78, 7.43], [-1.54, -2.67, 9.06], [7.7, -6.23, 10.7], [-0.0, -1.78, 10.7], [7.7, -8.01, 12.34], [7.7, -6.23, 13.99], [0.0, -1.78, 13.99], [7.7, -8.0, 15.63], [7.71, -6.23, 17.32], [0.01, -1.75, 17.34], [7.66, -8.04, 18.83], [4.63, -6.23, 7.43], [6.17, -7.12, 7.43], [4.62, -8.01, 9.06], [4.62, -6.23, 10.7], [6.16, -7.12, 10.7], [4.62, -8.01, 12.34], [4.62, -6.23, 13.99], [6.16, -7.12, 13.99], [4.61, -8.02, 15.62], [4.6, -6.25, 17.29], [6.16, -7.13, 17.26], [4.62, -8.01, 18.87], [3.08, -3.56, 7.43], [4.62, -4.45, 7.43], [3.08, -5.34, 9.06], [3.08, -3.56, 10.7], [4.62, -4.45, 10.7], [3.08, -5.34, 12.34], [3.08, -3.56, 13.99], [4.62, -4.45, 13.99], [3.08, -5.34, 15.63], [3.11, -3.54, 17.32], [4.61, -4.44, 17.31], [3.08, -5.31, 18.87], [1.54, -0.89, 7.43], [3.08, -1.78, 7.43], [1.54, -2.67, 9.06], [1.54, -0.89, 10.7], [3.08, -1.78, 10.7], [1.54, -2.67, 12.34], [1.54, -0.89, 13.99], [-1.54, -9.79, 13.99], [1.56, -2.65, 15.64], [-3.09, -8.88, 17.33], [-1.52, -9.77, 17.36], [1.53, -2.67, 18.84], [4.63, -11.57, 7.43], [-3.08, -7.12, 7.43], [0.0, -0.0, 9.06], [4.62, -11.57, 10.7], [-3.08, -7.12, 10.7], [0.0, 0.0, 12.34], [4.62, -11.57, 13.99], [-3.08, -7.12, 13.99], [0.0, -0.0, 15.62], [4.62, -11.61, 17.32], [-3.1, -7.14, 17.35], [9.2, -5.36, 19.26], [6.17, -3.56, 7.43], [7.71, -4.45, 7.43], [6.16, -5.34, 9.06], [6.16, -3.56, 10.7], [7.7, -4.45, 10.7], [6.16, -5.34, 12.34], [6.16, -3.56, 13.99], [3.08, -12.46, 13.99], [6.16, -5.33, 15.65], [6.15, -3.56, 17.32], [7.72, -4.48, 17.33], [6.12, -5.39, 18.82], [0.0, -8.9, 7.43], [1.54, -9.79, 7.43], [4.62, -2.67, 9.06], [-0.0, -8.9, 10.7], [1.54, -9.79, 10.7], [4.62, -2.67, 12.34], [0.0, -8.9, 13.99], [1.54, -9.79, 13.99], [0.01, -10.67, 15.65], [0.0, -8.89, 17.36], [1.53, -9.78, 17.35], [0.08, -10.66, 19.06], [-0.5, -0.93, 32.98], [4.46, -4.24, 32.83], [-0.72, -3.7, 32.53], [2.06, -4.94, 32.64], [6.56, -7.44, 32.9], [4.19, -6.76, 32.21], [3.79, -9.18, 32.86], [6.65, -5.02, 31.82], [5.72, -9.18, 31.18], [4.33, -13.11, 30.6], [-1.07, -2.07, 30.5], [1.13, -4.06, 30.46], [5.76, -6.81, 30.3], [3.98, -4.95, 30.18], [-1.36, -4.47, 30.0], [3.66, -7.98, 29.52], [6.86, -5.01, 28.93], [4.97, -9.87, 28.56], [6.56, -8.04, 28.23], [0.17, -3.55, 28.16], [4.79, -6.22, 28.11], [2.34, -5.59, 28.01], [8.48, -6.56, 27.75], [4.77, -3.83, 27.36], [3.83, -8.06, 26.68], [2.44, -12.01, 26.28], [6.3, -6.32, 26.01], [-0.81, -3.0, 25.85], [3.84, -5.66, 25.89], [4.38, -10.54, 25.81], [5.94, -8.69, 25.46], [8.7, -5.53, 25.13], [4.98, -3.93, 24.42], [3.04, -8.74, 23.98], [4.67, -6.91, 23.81], [7.49, -7.88, 23.49], [2.91, -5.13, 23.61], [2.8, -11.16, 23.56], [6.64, -5.51, 23.35], [5.24, -9.43, 22.98], [8.94, -5.56, 22.2], [-2.2, -4.14, 21.11], [4.3, -5.18, 21.36], [6.55, -6.97, 21.17], [1.93, -4.46, 21.09], [0.01, -2.87, 21.25], [4.14, -7.7, 21.35], [6.88, -4.27, 21.06], [1.81, -7.6, 32.98], [-2.47, -5.58, 32.83], [1.59, -10.37, 32.53], [4.37, -11.61, 32.64], [-0.38, -8.77, 32.9], [-2.74, -8.09, 32.21], [1.48, -2.51, 32.86], [-0.29, -6.36, 31.82], [3.41, -2.51, 31.18], [2.01, -6.44, 30.6], [1.24, -8.74, 30.5], [3.45, -10.73, 30.46], [-1.18, -8.15, 30.3], [-2.96, -6.29, 30.18], [0.95, -11.14, 30.0], [1.35, -1.3, 29.52], [-0.08, -6.35, 28.93], [2.66, -3.2, 28.56], [-0.38, -9.38, 28.23], [2.48, -10.23, 28.16], [-2.14, -7.56, 28.11], [4.65, -12.27, 28.01], [1.54, -7.89, 27.75], [-2.16, -5.17, 27.36], [1.52, -1.39, 26.68], [0.12, -5.33, 26.28], [-0.63, -7.64, 26.02], [1.52, -9.68, 25.88], [-3.1, -7.0, 25.89], [2.08, -3.87, 25.81], [-0.97, -10.04, 25.48], [1.78, -6.86, 25.13], [-1.96, -5.25, 24.47], [0.66, -2.07, 23.95], [-2.28, -8.3, 23.84], [0.57, -9.14, 23.61], [5.22, -11.79, 23.66], [0.5, -4.5, 23.62], [-0.35, -6.83, 23.39], [2.82, -2.78, 22.98], [1.93, -6.92, 22.21], [0.38, -10.85, 21.76], [-2.62, -6.65, 21.53], [-0.38, -8.53, 21.31], [4.44, -11.03, 21.02], [2.42, -9.47, 21.27], [1.83, -1.15, 21.06], [-0.22, -5.78, 21.13]], "largest_force_eV_per_A": 0.049}, "run_times": ["structure search with the learned potential PET-MAD and D3 (240 atoms): 612 s on 16 vCPUs (AMD EPYC).", "r²SCAN+rVV10 relaxation of a slab in our DFT code, 7 runs (96 to 240 atoms): 229 to 646 s each on 16 vCPUs (Intel Xeon).", "r²SCAN+rVV10 single point of a slab in our DFT code, 3 runs (240 atoms): 294 to 407 s each on 60 vCPUs (Intel Xeon).", "r²SCAN+rVV10 single point of a slab in our DFT code, 4 runs (96 to 144 atoms): 115 to 136 s each on 16 vCPUs (Intel Xeon)."]}